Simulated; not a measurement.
{"formula": "C6H4Cl2CoN2", "space_group": "Pnma", "property": "effective masses", "method": {"name": "r²SCAN+rVV10 without spin–orbit coupling or phonons, as the bare bands' conductivity masses, averaged over each edge's carriers at 300 K", "program": "The DFT code and BoltzTraP2 26.3.1"}, "notes": ["A carrier's mass is the harmonic mean over directions.", "The distance to the next band is the least at one k-point, among the states within 0.1 eV of the edge.", "A density-of-states mass is that of one band with both spins which would hold as many carriers.", "The moments are held in their order, which a real crystal may have lost at 300 K. Another order, even of nearly the same energy, can halve or double a heavy mass.", "Values are capped at 50 mₑ. A heavier mass is only rough, and the interpolation's noise can make it far too light.", "Coordinates of k are in the reciprocal axes of the conventional cell.", "The remaining notes are on the crystal's structure and ground state.", "Without a U, the gap in r²SCAN+rVV10 of a compound with moments on an open d shell can be several times too narrow.", "r²SCAN+rVV10 can choose the wrong magnetic order, or give one to a crystal that really has none."], "caution": "Some of these results are doubtful; see the notes after them.", "structure": {"cell": {"a": 16.088, "b": 3.535, "c": 14.158}, "sites": [["Co", "4c", 0.0218, 0.25, 0.1115], ["C", "4c", 0.1145, 0.25, 0.2921], ["C", "4c", 0.167, 0.25, 0.4537], ["C", "4c", 0.1816, 0.25, 0.3545], ["C", "4c", 0.2035, 0.25, 0.1643], ["C", "4c", 0.2626, 0.25, 0.3186], ["C", "4c", 0.2731, 0.25, 0.2217], ["N", "4c", 0.1558, 0.25, 0.5343], ["N", "4c", 0.1257, 0.25, 0.1986], ["H", "4c", 0.0509, 0.25, 0.3174], ["H", "4c", 0.2094, 0.25, 0.0882], ["H", "4c", 0.3154, 0.25, 0.3659], ["H", "4c", 0.3342, 0.25, 0.1902], ["Cl", "4c", 0.0468, 0.25, 0.8065], ["Cl", "4c", 0.4121, 0.25, 0.5135]], "relaxed_in": "r²SCAN+rVV10", "starting_structure": "a measured one from the Crystallography Open Database"}, "values": {"electron_mass_mₑ": 21, "electron_masses_by_direction_mₑ": {"along b": 7.0, "along c": "over 50", "along a": "over 50"}, "electron_density_of_states_mass_mₑ": 11, "effective_density_of_conduction_states_at_300_K_per_cm3": 9.5e+20, "conduction_bottom_at": "near k = (0.02, 0.42, 0.06)", "distance_to_the_next_conduction_band_of_its_spin_eV": 0.0, "distance_to_the_conduction_bottom_of_the_other_spin_eV": 0.53, "hole_mass_mₑ": 14, "hole_masses_by_direction_mₑ": {"along b": 5.4, "along a": 36, "along c": "over 50"}, "hole_density_of_states_mass_mₑ": 10, "effective_density_of_valence_states_at_300_K_per_cm3": 8.4e+20, "valence_top_at": "near k = (0, 0.29, 0)", "distance_to_the_next_valence_band_of_its_spin_eV": 0.0, "distance_to_the_valence_top_of_the_other_spin_eV": 0.28}, "ground_state": {"method": "r²SCAN+rVV10", "program": "dft", "energy_above_hull_meV_per_atom": 253, "magnetic_order": "ferromagnetic", "kind_of_order_is_decided_in_this_method": false}, "notes_on_the_results": {"notes": ["Electrons, whose edge lies at a point near k = (0.02, 0.42, 0.06): 6.96 mₑ along b, 2900 along c and 4700 along a, with a harmonic mean of 20.8. Their density-of-states mass, that of one band with both spins which would hold as many carriers as all their valleys do, is 11.3 mₑ. Two bands of one spin meet at the edge, to within 5 meV. The other spin's edge lies about 0.53 eV higher.", "Holes, whose edge lies at a point near k = (0, 0.29, 0): 5.38 mₑ along b, 35.5 along a and 180 along c, with a harmonic mean of 13.7. Their density-of-states mass, that of one band with both spins which would hold as many carriers as all their valleys do, is 10.4 mₑ. At the edge's own wavevector, the next band of its spin lies 0.02 eV lower. Among the states within 0.1 eV of the edge, that vertical distance falls to zero. The other spin's edge lies about 0.28 eV lower.", "HSE06 puts the conduction bottom at zone-boundary point k = (0, 0.5, 0.5), so the electrons' masses may differ from these.", "HSE06 puts the valence top at Γ, so the holes' masses may differ from these.", "The gap of these bands, 1.61 eV, is well under HSE06's, 3.60, but HSE06 can overstate the gaps of such compounds, so either may be the nearer.", "The remaining notes are on the crystal's structure and ground state.", "The crystal's relaxation moved far from the starting structure.", "The magnetic order is undecided, since the lowest states are too close to rank with confidence."], "on_the_method": {"known_error": "We have no test on magnets or on bands as narrow as its electrons' and holes', whose masses depend strongly on the functional, and whose real carriers often hop as small polarons."}}, "run_times": {"this_property": ["r²SCAN+rVV10 single point with band energies, 8 runs (60 atoms, 56 k-points, spin-polarised): from 45 s (bands at 2 k-points) to 5.4 min (bands at 160 k-points) on 16 vCPUs (AMD EPYC), summing to 21 min.", "BoltzTraP2, band interpolation and Boltzmann transport (60 atoms, 18 bands, 183 irreducible k-points): 5 s on 4 vCPUs (AMD EPYC).", "Together these used 5.7 vCPU-hours."]}}